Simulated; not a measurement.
{"formula": "CdS", "space_group": "F-43m", "property": "point defect", "of": {"defect": "interstitial Cr"}, "method": {"name": "r²SCAN supercell at one k-point, searched from several starting structures in PBEsol, corrected for its size, and set against HSE06's band edges, with the energies of the states that are stable or nearly so from a larger supercell of 128 atoms", "program": "VASP 6.6.1, with our DFT code for the band edges and the permittivity, and pydefect 0.10.1 for the correction", "known_error": "Twenty-nine levels of Ti to Cu, nearly all in tetrahedral semiconductors, were 0.2 eV from measured ones on average, but both in gaps of over 3.5 eV were 0.8 too high; formation energies were 0.5 eV off for Schottky and Frenkel pairs, nearly all in halides, and a like calculation of neutral oxygen vacancies was 0.8 eV off; those tests had no larger supercell."}, "notes": ["The remaining notes are on the crystal's structure and ground state.", "The gap in r²SCAN is typically 20 to 30% too narrow, by our tests."], "caution": "Some of these results are doubtful; see the notes after them.", "structure": {"cell": {"a": 5.878}, "sites": [["Cd", "4a", 0, 0, 0], ["S", "4c", 0.25, 0.25, 0.25]], "relaxed_in": "r²SCAN", "starting_structure": "a measured one from the Crystallography Open Database"}, "values": {"host_band_gap_eV": 2.11, "stable_charges": [3, 2, 1, 0], "further_charges_may_be_stable": true, "transition_levels": [{"charges": "+3/+2", "above_valence_band_eV": 0.25, "below_conduction_band_eV": 1.86}, {"charges": "+2/+1", "above_valence_band_eV": 1.05, "below_conduction_band_eV": 1.06}, {"charges": "+1/0", "above_valence_band_eV": null, "below_conduction_band_eV": null}], "formation_energy_with_fermi_level_at_valence_band_top_eV": {"+4": -0.8, "+3": -1.36, "+2": -1.11, "+1": -0.06, "0": null}, "formation_energy_with_fermi_level_in_mid_gap_eV": 0.99, "growth_for_these_energies": {"favours_the_defect": "most", "chemical_potentials_from_elements_at_0_K_eV": {"Cr": -0.33}, "in_equilibrium_with": ["elemental Cd", "solid CdCr₂S₄ from the Materials Project"]}, "unpaired_electrons": {"+3": 3, "+2": 4, "+1": 5}, "capture_of_a_carrier": {"charge_before": 2, "captures": "electron", "zero_phonon_line_eV": 1.06, "relaxation_energy_eV": 0.44, "mean_phonon_energy_meV": 27, "huang_rhys_factor": 16.1, "classical_barrier_to_nonradiative_capture_eV": 0.22, "emission_peak_if_radiative_eV": 0.62, "emission_width_at_300_K_eV": 0.37}}, "ground_state": {"method": "r²SCAN", "program": "our DFT code", "energy_above_hull_meV_per_atom": 0, "magnetic_order": "none"}, "notes_on_the_results": {"notes": ["Charges from +4 to 0 were calculated, in a supercell of 54 atoms whose images lie 12.5 Å apart. There, at one mean-value k-point, away from Γ, VASP relaxed 32 defect structures with PBEsol, and then, with r²SCAN, the best at each charge that the defect held. A relaxation stops, often at its first step in the second functional, once it is predicted to gain under 4 meV more in the first or 8 meV in the second, and that gain is counted. One that runs out of steps may have up to 50 meV left. The size correction (after Kumagai and Oba) uses a static permittivity of 9.1.", "Aligned by the mean electrostatic potential, HSE06's valence-band top lies 0.38 eV below r²SCAN's, and its conduction-band bottom 0.20 eV above r²SCAN's, whose gap is 1.53 eV with the supercell's settings. Unless it is said below, a deep level stays put while those edges move, so its depth changes by that edge's shift.", "With r²SCAN, VASP also relaxed the states that are stable or nearly so in a larger supercell, of 128 atoms whose images lie 16.6 Å apart, and corrected them likewise. That changed their energies by −0.07 eV at +3, 0.00 eV at +2 and +0.01 eV at +1. The results include those changes, while the structures, the relaxation that follows a capture and any other state's energy are the first cell's. Counting from the valence-band top, the first cell alone gave (+3/+2) at 0.18 eV; (+2/+1) at 1.05 eV; (+1/0) not settled.", "The level (+1/0) isn't given: a further electron may well be held like the one before it, but this method can't show how deeply. It isn't known whether the defect can turn negative.", "At a charge of +3, with three unpaired electrons and 95% of the atoms' spin on one Cr, it has 4 S at 2.31 to 2.35 Å. At a charge of +2, with four unpaired electrons and 97% of the atoms' spin on one Cr, it has 4 S at 2.39 to 2.48 Å. At a charge of +1, with five unpaired electrons and 95% of the atoms' spin on one Cr, it has 4 S at 2.51 Å and 3 Cd at 3.05 Å.", "From its element at 0 K, whatever else that would form, it costs 0.33 eV less.", "At a charge of +2 the defect can capture an electron from the conduction-band bottom, which frees 1.06 eV. The atoms then move, by 2.8 amu^½ Å in mass-weighted distance, and give 0.44 eV to phonons, so the emission peaks at 0.62 eV. Of that relaxation, 0.12 eV is the correction for the cell's size, mostly for the ions' polarisation beyond it. The motion and its forces are only those within the cell. By the forces that set off that motion, the phonons' mean energy is 27 meV, and so the Huang–Rhys factor is 16. That makes the band 0.26 eV wide at half its height in the cold, and 0.37 eV at 300 K. The two states' parabolas cross 0.22 eV up, which is the classical barrier to capture without light. Any error in HSE06's gap passes into these energies. Stiff modes rule the phonons' mean energy, so the Huang–Rhys factor is a lower bound. This isn't the light of a transition within Cr's own d or f shells, which wasn't calculated. In our tests in GaN, this method's emission peaks were 0.15 to 0.9 eV too low.", "Where Cr has a partly filled d or f shell, its levels are less sure, since r²SCAN misplaces such a shell. That near the valence-band top, and at so high a charge, (+3/+2) may not lie in the gap at all, given the error of the correction for the cell's size.", "These further numbers aren't settled. By r²SCAN's own states, at +4, +3, +2, +1 and 0, (+1/0) lies 1.06 eV inside the conduction band.", "These numbers aren't settled, and are only for information. With the Fermi level at the valence-band top, the formation energy came out at 2.02 eV or less at a charge of 0. A bound isn't a run's energy, but that of the next charge with a weakly bound carrier added.", "With the Fermi level less than 0.55 eV above the valence-band top its energy is below zero, so it would form until it had pushed the Fermi level back.", "At a charge of +4, where it isn't stable, the last carriers may be the band's own, which only so small a cell holds near the defect. The size correction reaches 3.4 eV in the first supercell, so the energy at a charge of +4 and +3 is less sure. The level (+3/+2) lies inside r²SCAN's own valence band, and would leave the gap if it moved with that edge to HSE06's. Only its likeliest places were calculated, so a lower one may have been missed. Only the nearest neighbours are listed, so longer bonds may be left out.", "Another form of this crystal is 3 meV per atom lower, so this one may be unstable to a distortion that this supercell can't hold.", "The functionals r²SCAN, HSE06 and DD-RSH-CAM agree that this defect can turn positive (a donor level), but not on its charges: in r²SCAN and HSE06 it is stable at a charge of +3, +2, +1 and 0; in DD-RSH-CAM at +2, +1 and 0. A level counts here however deep it is, and needn't dope the crystal. Further charges may be stable in each. Of the levels that can be compared, (+2/+1) differs most: r²SCAN, HSE06 and DD-RSH-CAM put it 50%, 52% and 69% of the way up their gaps, and differ by 19% of the gap. Levels that aren't settled in r²SCAN, HSE06 or DD-RSH-CAM are left out of this comparison, and the functionals may differ more on those. These results aren't independent: each hybrid starts from r²SCAN's structures and spins and tries no other charge, and r²SCAN takes HSE06's band edges.", "Across a series of dopants between the atoms in this crystal, r²SCAN, HSE06 and DD-RSH-CAM mostly agree on the trend of the levels that all three give as values. Among 5 dopants, 17 pairs of those levels have the same charges and lie at least 5% of the gap apart in some functional, and all three put 16 of these pairs in the same order. That leaves out any level that one of them doesn't settle, on which they may agree less."]}, "run_times": {"this_property": ["Our DFT code, r²SCAN single point (2 atoms, 6×6×6 k-mesh): 3 s on 4 vCPUs (AMD EPYC).", "Our DFT code, HSE06 single point (2 atoms, 6×6×6 k-mesh): 4 s on 16 vCPUs (AMD EPYC).", "Our DFT code, r²SCAN single point with band energies (2 atoms, 7×7×7 k-mesh, bands at 4 k-points): 4 s on 4 vCPUs (AMD EPYC).", "Our DFT code, r²SCAN DFPT Γ-point phonons, permittivity and Born charges with their ground state (2 atoms, 7×7×7 k-mesh, 9×9×9 k-mesh for the density and further k-points of its own for the field's response): 11 s on 4 vCPUs (AMD EPYC).", "pydefect, finite-size charge corrections, 36 runs: 1 to 4 s each on 4 vCPUs (AMD EPYC), summing to 89 s.", "Its runs, timed or not, include those on the perfect crystal, and any on an element, but not those behind its hull of competing phases."]}}